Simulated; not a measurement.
{"formula": "RuP3", "space_group": "P-1", "property": "point defect", "of": {"defect": "N on P's site", "site": ["P", "2i", 0.1604, 0.7815, 0.3424]}, "method": {"name": "r²SCAN supercell at one k-point, searched from several starting structures in PBEsol, corrected for its size, and set against HSE06's band edges", "program": "VASP 6.6.1, with our DFT code for the band edges and the permittivity, and pydefect 0.10.1 for the correction", "known_error": "This sort of defect wasn't checked systematically, but donors' levels deeper than 0.1 eV were 0.4 eV from measured ones on average, and anion vacancies' 0.6 eV; formation energies were 0.5 eV off for Schottky and Frenkel pairs, nearly all in halides, and a like calculation of neutral oxygen vacancies was 0.8 eV off."}, "notes": ["N₂ is taken as no richer than at 1000 K and 1 bar, and all else is at 0 K.", "The remaining notes are on the crystal's structure and ground state.", "The gap in r²SCAN is typically 20 to 30% too narrow, by our tests."], "caution": "Some of these results are doubtful; see the notes after them.", "values": {"host_band_gap_eV": 1.93, "stable_charges": [0, -1], "transition_levels": [{"charges": "0/-1", "above_valence_band_eV": 1.41, "below_conduction_band_eV": 0.51}], "formation_energy_with_fermi_level_at_valence_band_top_eV": {"0": 2.08, "-1": 3.49, "-2": 5.62}, "formation_energy_with_fermi_level_in_mid_gap_eV": 2.08, "growth_for_these_energies": {"favours_the_defect": "most", "chemical_potentials_from_elements_at_0_K_eV": {"N": -1.03, "P": -0.35}, "in_equilibrium_with": ["N₂ gas at 1000 K and 1 bar", "solid RuP₂ from the Materials Project"]}, "unpaired_electrons": {"0": 0, "-1": 1}, "capture_of_a_carrier": {"charge_before": -1, "captures": "hole", "zero_phonon_line_eV": 1.41, "relaxation_energy_eV": 0.2, "mean_phonon_energy_meV": 39, "huang_rhys_factor": 5.0, "classical_barrier_to_nonradiative_capture_eV": 1.86, "emission_peak_if_radiative_eV": 1.22, "emission_width_at_300_K_eV": 0.26}}, "structure": {"cell": {"a": 5.895, "b": 5.953, "c": 8.118, "alpha": 68.66, "beta": 70.26, "gamma": 72.78}, "sites": [["Ru", "2i", 0.2232, 0.3664, 0.0437], ["Ru", "2i", 0.2726, 0.0699, 0.6278], ["P", "2i", 0.1604, 0.7815, 0.3424], ["P", "2i", 0.1774, 0.6619, 0.7658], ["P", "2i", 0.1825, 0.0519, 0.9409], ["P", "2i", 0.3068, 0.4713, 0.5521], ["P", "2i", 0.3297, 0.0814, 0.3195], ["P", "2i", 0.3476, 0.6832, 0.0855]], "relaxed_in": "r²SCAN", "starting_structure": "a calculated one from the Materials Project"}, "ground_state": {"method": "r²SCAN", "program": "our DFT code", "energy_above_hull_meV_per_atom": 0, "magnetic_order": "none"}, "notes_on_the_results": {"notes": ["Charges from +2 to −2 were calculated, in a supercell of 64 atoms whose images lie 9.5 Å apart. There, at one mean-value k-point, away from Γ, VASP relaxed 18 defect structures with PBEsol, and then, with r²SCAN, the best at each charge that the defect held. A relaxation stops, often at its first step in the second functional, once it is predicted to gain under 4 meV more in the first or 8 meV in the second, and that gain is counted. One that runs out of steps may have up to 50 meV left. The size correction (after Kumagai and Oba) uses a static permittivity of 20 to 21 by axis. Of three sites it is on the one that is lowest at a charge of 0, by 0.10 and 1.09 eV in PBEsol. Its other charges were started only there, and on another site its levels may differ. Of the six sites that P has, only three were calculated.", "Aligned by the mean electrostatic potential, HSE06's valence-band top lies 0.57 eV below r²SCAN's, and its conduction-band bottom 0.18 eV above r²SCAN's, whose gap is 1.17 eV with the supercell's settings. Unless it is said below, a deep level stays put while those edges move, so its depth changes by that edge's shift.", "At a charge of 0, it has 3 P at 1.79 to 1.92 Å, where P had 3 P at 2.20 Å and 1 Ru at 2.40 Å (of which 1 Ru is now 2.88 Å away), and lies 0.4 Å off the site. At a charge of −1, with one unpaired electron and 54% of the atoms' spin on one Ru, it has 3 P at 1.77 to 1.85 Å, where P had 3 P at 2.20 Å and 1 Ru at 2.40 Å (of which 1 Ru is now 3.09 Å away), and lies 0.6 Å off the site.", "At a charge of −1 the defect can capture a hole from the valence-band top, which frees 1.41 eV. The atoms then move, by 1.4 amu^½ Å in mass-weighted distance, and give 0.20 eV to phonons, so the emission peaks at 1.22 eV. Of that relaxation, 0.02 eV is the correction for the cell's size, mostly for the ions' polarisation beyond it. The motion and its forces are only those within the cell. By the forces that set off that motion, the phonons' mean energy is 39 meV, and so the Huang–Rhys factor is 5.0. That makes the band 0.21 eV wide at half its height in the cold, and 0.26 eV at 300 K. The two states' parabolas cross 1.9 eV up, which is the classical barrier to capture without light. Any error in HSE06's gap passes into these energies. Stiff modes rule the phonons' mean energy, so the Huang–Rhys factor is a lower bound. In our tests in GaN, this method's emission peaks were 0.15 to 0.9 eV too low.", "At a charge of −2, where it isn't stable, the last carriers may be the band's own, which only so small a cell holds near the defect. An electron that might trap itself beside it wasn't sought. Only the nearest neighbours are listed, so longer bonds may be left out."]}, "run_times": {"this_property": ["Our DFT code, r²SCAN single point (16 atoms, 48 k-points): 12 s on 4 vCPUs (AMD EPYC).", "Our DFT code, HSE06 single point with band energies (16 atoms, 75 k-points, bands at 5 k-points): 6.0 min on 16 vCPUs (AMD EPYC).", "Our DFT code, r²SCAN single point with band energies (16 atoms, 75 k-points, bands at 4 k-points): 7 s on 16 vCPUs (AMD EPYC).", "Our DFT code, r²SCAN DFPT Γ-point phonons, permittivity and Born charges with their ground state (16 atoms, 112 k-points, further k-points of its own for the field's response): 2.4 min on 16 vCPUs (AMD EPYC).", "pydefect, finite-size charge corrections, 16 runs: 2 to 3 s each on 4 vCPUs (AMD EPYC), summing to 43 s.", "Its runs, timed or not, include those on the perfect crystal, and any on an element, but not those behind its hull of competing phases."]}}